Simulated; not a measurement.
{"material": "amorphous SiO₂/largely crystalline HfO₂ with an oxide layer of 75% Lu and 25% Zr", "family": "dipole layers between amorphous silica and largely crystalline hafnia", "design": {"dopant": "Lu", "codopant": "Zr", "share": 25}, "added_cations_1e14_per_cm2": {"Lu": 5.44, "Zr": 1.81}, "method": "Learned potentials made this structure. NEP89 quenched the two films, and PET-MAD relaxed them, and then, with every mass set to 25 u, melted the middle of the stack at 5000 K, held it at 3200 K for 4.5 ps, cooled it to 1400 K in 9 ps and then to 100 K, and relaxed it. r²SCAN at 500 eV (PAW, Γ point, dipole correction) then relaxed it for up to 12 steps, towards 0.12 eV/Å. Atoms tagged 0 stayed where the potentials put them, and those tagged 2 moved as one body. The undoped stacks' and crystalline oxides' values were calculated beforehand in the DFT code, with the same PAW files. A threshold shift is the vacuum step of a blank, which is the same stack with a layer of HfO₂, less this stack's.", "check_against_measurements": "This method missed its check: for six elements, differences between mean shifts were 0.32 V off, where 0.25 was allowed and predicting no change gives 0.44. That supports a large change's direction, and not its size. The other quantities are unchecked. No measured shift was compared for Lu. No measured shift was compared for Zr.", "limits": "There is no silicon channel, gate metal or fixed charge, and the layer was put at the interface by hand. The potentials have no explicit long-range electrostatics. PET-MAD's energies favour large dipoles more than r²SCAN's do, so it probably exaggerates differences between layers. The slab's free faces can set its gap. The melt's height is fixed by an assumed volume for each oxide, which the added thickness mostly repeats.", "note": "This is one small glass. Its step scatters from glass to glass by 0.6 to 1.2 V, depending on the layer, so only the mean of many is a prediction. A state's shares are as the DFT code divides it among the atoms, and another division would give other shares.", "zero_of_the_shifts": "The blank only adds HfO₂ to HfO₂, which should shift nothing, yet its vacuum step lies 0.26 ± 0.05 V from that of the stack with no layer, for an unknown cause. So the zero of these shifts is unsure by about that much, and those from the blank were mostly more negative than the measured ones. This layer's mean shift is negative from the blank and positive from the stack with no layer, so the calculation doesn't show which way it moves a threshold.", "threshold_shift_of_all_cells_V": {"mean": -0.255, "standard_error": 0.071, "cells": 127, "mean_from_the_stack_with_no_layer": 0.009}, "r2SCAN": {"vacuum_step_hafnia_less_silica_eV": -0.4, "slab_gap_eV": 4.32, "highest_filled_state_shares": {"O": 0.94, "Si": 0.0, "Hf": 0.03, "Lu": 0.02, "Zr": 0.02}, "lowest_empty_state_shares": {"O": 0.59, "Si": 0.13, "Hf": 0.06, "Lu": 0.1, "Zr": 0.12}, "threshold_shift_V": -1.391, "largest_force_left_eV_per_angstrom": 0.104, "dopants": {"Lu": {"effective_coordination_number": 5.15, "oxygen_bond_angstrom": 2.185, "share_of_its_oxygens_on_Si": 0.64, "share_of_its_oxygens_on_Hf": 0.32}, "Zr": {"effective_coordination_number": 5.49, "oxygen_bond_angstrom": 2.106, "share_of_its_oxygens_on_Si": 0.2, "share_of_its_oxygens_on_Hf": 0.6}}, "Si_O_Si_bridges": 41, "oxygens_on_one_Si": 14, "O_O_bonds": 0}, "structure_from_the_learned_potentials": {"cell_angstrom": [10.5, 10.5, 29.0], "elements": "O O Si O Si O Si O O O O Si O Si O O Si O O O O O O Si O O O O Si O O O Si Si Si O O Si O O Si O Si O O Si Si O O Si O Si Si O Si Si O O O O O O O O O O O Si O O Si Si Hf O O Hf O Hf Hf O O O O O O Hf O Hf O O O O O Hf Hf O Hf Hf O O Hf Hf O O Hf Hf Hf O O Hf O Hf O O O O O O Hf Hf O O O Hf O Hf O O O O O O O O O O O O Hf O O O Hf Hf O O Lu O O O O Lu Lu Lu Lu O O O O Lu O O O Zr Zr", "tags": "111000110001001010101111110011110111101001001100010100001011100110110101222222112212222211212222122111211211212111222212121211211121111121121121111111111111111111111", "positions_angstrom": [[7.78, 3.405, 10.243], [2.706, 5.154, 10.02], [0.182, 6.326, 10.713], [10.055, 2.446, 8.947], [4.059, 4.326, 5.997], [10.076, 6.903, 7.789], [2.6, 5.139, 11.655], [8.002, 9.128, 11.904], [9.13, 8.247, 5.91], [6.52, 6.773, 7.752], [8.006, 0.011, 5.842], [4.512, 9.173, 10.872], [5.602, 4.932, 5.931], [1.937, 6.441, 5.689], [10.002, 5.021, 10.021], [5.473, 0.71, 6.58], [4.822, 6.65, 15.01], [7.048, 4.171, 7.984], [5.683, 5.588, 14.13], [9.766, 10.467, 7.695], [8.937, 0.475, 10.233], [5.499, 8.256, 9.871], [4.237, 0.126, 10.105], [4.061, 1.463, 9.25], [5.234, 4.515, 9.71], [9.731, 7.275, 11.575], [3.003, 5.303, 5.151], [2.064, 6.485, 7.315], [8.682, 0.093, 11.818], [3.232, 6.931, 14.769], [5.565, 2.1, 9.054], [1.234, 5.985, 11.953], [3.913, 1.186, 6.424], [8.182, 7.653, 11.297], [6.467, 3.434, 9.269], [5.284, 9.339, 12.317], [1.059, 7.286, 9.736], [9.46, 9.825, 6.205], [3.753, 6.079, 12.24], [7.665, 1.368, 8.037], [1.809, 9.397, 5.947], [8.114, 7.748, 9.658], [6.841, 5.403, 6.929], [6.835, 9.361, 7.956], [10.101, 0.022, 12.662], [9.475, 3.462, 10.204], [6.793, 7.977, 8.811], [0.389, 10.054, 5.421], [3.007, 0.001, 5.714], [5.054, 9.456, 13.927], [3.948, 2.685, 5.705], [3.671, 4.24, 9.116], [1.074, 7.456, 8.15], [0.328, 6.162, 5.384], [9.141, 1.09, 8.711], [9.542, 6.713, 6.262], [5.831, 0.297, 14.441], [3.537, 4.511, 7.478], [3.247, 2.783, 9.751], [6.947, 2.75, 14.6], [10.064, 2.938, 11.571], [3.166, 1.264, 7.869], [1.465, 8.93, 7.51], [3.052, 1.35, 12.882], [3.076, 8.606, 11.302], [2.218, 7.992, 5.185], [5.048, 3.233, 12.291], [7.195, 1.246, 14.162], [8.254, 5.712, 6.149], [7.642, 1.077, 12.581], [6.946, 0.243, 7.086], [3.763, 2.814, 13.123], [9.912, 8.833, 23.411], [2.908, 2.336, 21.843], [8.157, 4.74, 23.838], [8.161, 0.926, 22.323], [9.906, 2.338, 21.84], [4.659, 0.926, 22.326], [4.61, 5.272, 18.422], [9.891, 3.938, 18.144], [2.908, 7.584, 21.826], [1.16, 9.978, 23.843], [8.169, 6.479, 20.242], [8.163, 9.982, 23.844], [9.91, 5.056, 22.023], [6.41, 8.835, 23.415], [6.408, 10.311, 22.034], [1.162, 6.172, 22.306], [2.456, 3.724, 12.431], [8.11, 3.679, 19.929], [4.656, 9.981, 23.849], [1.273, 9.085, 20.073], [9.915, 7.584, 21.823], [2.91, 3.589, 23.424], [6.409, 3.592, 23.419], [8.158, 2.296, 23.795], [2.886, 2.644, 19.661], [9.908, 3.59, 23.422], [9.911, 10.31, 22.028], [6.37, 1.182, 18.106], [4.723, 10.412, 18.64], [8.114, 5.169, 18.545], [4.661, 2.294, 23.799], [4.693, 3.706, 19.811], [6.502, 7.864, 19.732], [1.16, 0.925, 22.322], [9.903, 2.489, 19.641], [1.178, 6.426, 20.094], [1.16, 7.536, 23.782], [10.097, 7.866, 19.754], [1.16, 4.734, 23.84], [1.125, 5.161, 18.378], [4.696, 8.988, 20.08], [0.475, 8.462, 17.879], [6.41, 5.057, 22.018], [8.163, 7.542, 23.777], [6.405, 2.337, 21.839], [2.912, 5.054, 22.026], [2.96, 7.862, 19.754], [8.161, 6.175, 22.304], [8.223, 5.716, 16.343], [4.661, 4.738, 23.84], [9.686, 6.476, 18.336], [2.91, 8.833, 23.414], [1.194, 1.219, 20.092], [8.049, 10.385, 18.145], [1.156, 2.291, 23.796], [4.565, 6.441, 20.151], [0.828, 1.427, 14.512], [9.933, 0.887, 18.189], [6.412, 7.587, 21.825], [3.016, 1.21, 18.137], [1.133, 3.689, 19.909], [2.855, 4.075, 18.105], [3.129, 9.182, 18.062], [4.94, 5.851, 16.426], [4.663, 7.541, 23.777], [3.438, 9.553, 14.301], [6.423, 2.552, 19.646], [2.91, 10.309, 22.03], [8.888, 9.168, 16.59], [4.693, 1.199, 20.189], [4.66, 6.173, 22.305], [1.295, 10.405, 18.417], [6.306, 9.197, 18.133], [6.429, 6.407, 18.44], [5.692, 5.211, 12.07], [8.377, 8.975, 19.556], [2.913, 6.606, 18.147], [5.548, 8.119, 14.759], [0.405, 8.267, 14.792], [6.578, 4.407, 15.73], [0.965, 1.728, 12.473], [2.813, 1.042, 15.127], [2.139, 7.926, 16.446], [0.863, 6.131, 16.487], [8.116, 1.154, 20.057], [8.42, 0.651, 15.047], [6.42, 3.945, 17.896], [2.304, 7.824, 13.053], [1.394, 10.278, 16.324], [7.234, 6.518, 11.814], [3.798, 2.906, 14.735], [9.642, 7.215, 16.397], [10.201, 10.254, 15.04]]}, "structure_after_r2SCAN": {"cell_angstrom": [10.5, 10.5, 29.0], "elements": "O O Si O Si O Si O O O O Si O Si O O Si O O O O O O Si O O O O Si O O O Si Si Si O O Si O O Si O Si O O Si Si O O Si O Si Si O Si Si O O O O O O O O O O O Si O O Si Si Hf O O Hf O Hf Hf O O O O O O Hf O Hf O O O O O Hf Hf O Hf Hf O O Hf Hf O O Hf Hf Hf O O Hf O Hf O O O O O O Hf Hf O O O Hf O Hf O O O O O O O O O O O O Hf O O O Hf Hf O O Lu O O O O Lu Lu Lu Lu O O O O Lu O O O Zr Zr", "tags": "111000110001001010101111110011110111101001001100010100001011100110110101222222112212222211212222122111211211212111222212121211211121111121121121111111111111111111111", "positions_angstrom": [[7.785, 3.422, 10.237], [2.672, 5.131, 9.942], [0.244, 6.289, 10.707], [10.055, 2.446, 8.947], [4.059, 4.326, 5.997], [10.076, 6.903, 7.789], [2.674, 5.094, 11.574], [8.14, 9.106, 11.921], [9.13, 8.247, 5.91], [6.52, 6.773, 7.752], [8.006, 0.011, 5.842], [4.585, 9.195, 10.846], [5.602, 4.932, 5.931], [1.937, 6.441, 5.689], [10.049, 5.004, 9.996], [5.473, 0.71, 6.58], [5.232, 6.65, 14.787], [7.048, 4.171, 7.984], [6.071, 5.596, 13.892], [9.766, 10.467, 7.695], [8.988, 0.452, 10.214], [5.521, 8.24, 9.854], [4.297, 0.118, 10.051], [4.081, 1.459, 9.233], [5.23, 4.518, 9.649], [9.772, 7.208, 11.563], [3.003, 5.303, 5.151], [2.064, 6.485, 7.315], [8.834, 0.063, 11.799], [3.651, 6.9, 14.562], [5.564, 2.112, 8.997], [1.318, 5.938, 11.93], [3.913, 1.186, 6.424], [8.265, 7.671, 11.21], [6.47, 3.424, 9.255], [5.399, 9.421, 12.249], [1.087, 7.286, 9.734], [9.46, 9.825, 6.205], [3.879, 5.987, 12.097], [7.665, 1.368, 8.037], [1.809, 9.397, 5.947], [8.184, 7.861, 9.586], [6.841, 5.403, 6.929], [6.835, 9.361, 7.956], [10.286, 0.022, 12.581], [9.495, 3.46, 10.198], [6.793, 7.977, 8.811], [0.389, 10.054, 5.421], [3.007, 0.001, 5.714], [5.304, 9.484, 13.872], [3.948, 2.685, 5.705], [3.672, 4.217, 9.088], [1.074, 7.456, 8.15], [0.328, 6.162, 5.384], [9.141, 1.09, 8.711], [9.542, 6.713, 6.262], [6.084, 0.302, 14.431], [3.537, 4.511, 7.478], [3.257, 2.765, 9.746], [7.182, 2.761, 14.49], [10.097, 2.935, 11.557], [3.166, 1.264, 7.869], [1.465, 8.93, 7.51], [3.231, 1.289, 12.751], [3.155, 8.629, 11.272], [2.218, 7.992, 5.185], [5.191, 3.127, 12.034], [7.452, 1.239, 14.179], [8.254, 5.712, 6.149], [7.857, 1.056, 12.601], [6.946, 0.243, 7.086], [3.939, 2.756, 12.928], [10.467, 8.916, 23.076], [3.463, 2.419, 21.507], [8.712, 4.823, 23.502], [8.715, 1.008, 21.987], [10.461, 2.421, 21.504], [5.214, 1.008, 21.99], [5.144, 5.357, 18.167], [10.431, 3.991, 17.829], [3.463, 7.666, 21.491], [1.715, 10.06, 23.508], [8.738, 6.573, 19.911], [8.718, 10.065, 23.508], [10.465, 5.139, 21.688], [6.965, 8.917, 23.08], [6.963, 10.393, 21.698], [1.716, 6.254, 21.97], [2.572, 3.657, 12.303], [8.661, 3.748, 19.64], [5.211, 10.064, 23.513], [1.792, 9.164, 19.787], [10.47, 7.667, 21.488], [3.465, 3.672, 23.089], [6.964, 3.675, 23.084], [8.712, 2.379, 23.46], [3.424, 2.719, 19.317], [10.463, 3.673, 23.086], [10.466, 10.393, 21.692], [6.884, 1.278, 17.765], [5.252, 10.496, 18.284], [8.668, 5.229, 18.265], [5.216, 2.377, 23.464], [5.23, 3.782, 19.52], [7.062, 7.968, 19.391], [1.715, 1.008, 21.986], [10.439, 2.562, 19.312], [1.732, 6.501, 19.769], [1.715, 7.618, 23.446], [10.615, 7.922, 19.429], [1.715, 4.817, 23.504], [1.672, 5.238, 18.06], [5.244, 9.079, 19.725], [1.022, 8.48, 17.609], [6.965, 5.14, 21.682], [8.718, 7.624, 23.442], [6.96, 2.419, 21.504], [3.466, 5.137, 21.69], [3.493, 7.954, 19.445], [8.715, 6.257, 21.968], [8.784, 5.732, 16.044], [5.216, 4.821, 23.504], [10.248, 6.502, 18.022], [3.464, 8.915, 23.078], [1.744, 1.303, 19.768], [8.55, 10.488, 17.766], [1.71, 2.374, 23.461], [5.111, 6.541, 19.84], [1.06, 1.51, 14.409], [10.448, 0.958, 17.871], [6.967, 7.67, 21.49], [3.495, 1.305, 17.723], [1.676, 3.763, 19.579], [3.409, 4.161, 17.806], [3.626, 9.296, 17.767], [5.445, 5.881, 16.189], [5.218, 7.623, 23.442], [3.738, 9.554, 14.389], [6.962, 2.626, 19.325], [3.465, 10.391, 21.695], [9.427, 9.13, 16.299], [5.206, 1.278, 19.828], [5.215, 6.256, 21.969], [1.785, 10.466, 18.152], [6.831, 9.286, 17.779], [6.985, 6.492, 18.131], [5.828, 5.132, 11.893], [8.92, 9.053, 19.17], [3.463, 6.704, 17.838], [5.921, 8.134, 14.572], [0.859, 8.317, 14.476], [7.1, 4.512, 15.509], [1.127, 1.785, 12.386], [3.104, 1.128, 15.07], [2.673, 8.08, 16.189], [1.43, 6.186, 16.167], [8.634, 1.222, 19.705], [8.672, 0.688, 15.119], [6.972, 4.023, 17.635], [2.476, 7.737, 12.998], [1.727, 10.285, 16.083], [7.265, 6.533, 11.583], [4.015, 2.97, 14.512], [10.203, 7.196, 16.077], [10.516, 10.276, 14.866]]}, "run_times": ["melt and quench of 2 cells with the learned potential PET-MAD, 64 runs (165 atoms): 2,137 to 4,841 s each on 4 vCPUs (AMD EPYC, Intel Xeon).", "r²SCAN relaxation, 127 runs (165 atoms): 140 to 736 s each on 16 vCPUs (AMD EPYC, Intel Xeon).", "HSE06 single point, 4 runs (165 atoms): 404 to 910 s each on 16 vCPUs (AMD EPYC, Intel Xeon)."]}